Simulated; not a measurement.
{"formula": "SrAgSi", "space_group": "I-4m2", "property": "Bader charges", "method": {"name": "r²SCAN, with Bader's analysis of the density", "program": "our DFT code", "known_error": "In our tests on over 100 crystals, our DFT code's and VASP's mean charges of an element differed by 0.01 e in the median, and by about 0.3 e at most, in perchlorates, where our DFT code's match a calculation with all the electrons."}, "notes": ["A Bader charge is not an oxidation state: in a salt it's usually smaller, and in an alloy it also counts how the atoms share the space.", "Our own script averages the atoms' charges, and gives any maximum of the density on a bond between two like atoms of a non-metal or metalloid to those atoms.", "Electrons between the atoms, as in an electride, count as an atom's unless the density has a maximum there."], "structure": {"cell": {"a": 4.459, "c": 15.17}, "sites": [["Sr", "2a", 0, 0, 0], ["Sr", "2c", 0, 0.5, 0.25], ["Ag", "4e", 0, 0, 0.4088], ["Si", "4f", 0, 0.5, 0.6731]], "relaxed_in": "r²SCAN", "starting_structure": "a calculated one from the Alexandria database"}, "values": {"mean_charges_e": {"Sr": 1.41, "Ag": -0.73, "Si": -0.68}, "mean_basin_volumes_Å3": {"Sr": 20.0, "Ag": 28.4, "Si": 27.0}}, "ground_state": {"method": "r²SCAN", "program": "our DFT code", "energy_above_hull_meV_per_atom": 88, "magnetic_order": "none"}, "run_times": {"this_property": ["Our DFT code, r²SCAN single point with Bader charges (6 atoms, 576 k-points): 15 s on 4 vCPUs (AMD EPYC)."]}}